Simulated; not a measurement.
{"formula": "Zr3VPt12", "space_group": "P4/mmm", "property": "orbital make-up of the electronic states", "method": {"name": "r²SCAN, with Löwdin's projections of the states", "program": "our DFT code", "known_error": "In our tests on 61 crystals, our DFT code and VASP agreed within 0.05 eV on a centre and 1 point on a share nine times in ten, but another choice of orbitals often changes a share by 10 to 60% of itself, and typically moves a centre by 0.1 eV, or by 0.3 for an early metal's d and 0.7 for a metal's p."}, "notes": ["Our DFT code projects the states on free atoms' orbitals, made orthogonal by Löwdin's method, and our own script averages over energy, so counts and shares are approximate.", "A shell's centre is the mean energy of the middle 80% of its filled states, over all its element's atoms, and its marks are the means around their 10% and 90% points. Its count includes its share of the bonds, so a formally empty shell has one too.", "Energies are from the Fermi level, and states are counted down to −12 eV, or −17 for Zr 4d and V 3d. A shell may have gaps between its marks, so its centre is a mean and needn't be a level. Weight in a distant band can pull a mark far out, and the centre too.", "Densities of states are of both spins, and are converged to about 5%, except beside narrow peaks and in dips. Those at the Fermi level are averaged over about 0.1 eV, so beside a steep edge they take in its tail.", "The rest of the states lies in shells that aren't named, such as most elements' outer s, or in no orbital, as between the atoms. Most metals' empty p shells aren't projected on, so their neighbours' counts and shares take in part of that weight.", "These states are calculated without spin–orbit coupling, which would split Pt 5d.", "The remaining notes are on the crystal's structure and ground state.", "r²SCAN can give a metal moments that are too large, or that the real one lacks, and can choose the wrong order."], "caution": "The crystal's structure or ground state is in some doubt; see the notes after the results.", "structure": {"cell": {"a": 3.998, "c": 15.962}, "sites": [["Zr", "1a", 0, 0, 0], ["Zr", "2g", 0, 0, 0.2547], ["V", "1b", 0, 0, 0.5], ["Pt", "1c", 0.5, 0.5, 0], ["Pt", "1d", 0.5, 0.5, 0.5], ["Pt", "2h", 0.5, 0.5, 0.2525], ["Pt", "4i", 0, 0.5, 0.1263], ["Pt", "4i", 0, 0.5, 0.3792]], "relaxed_in": "r²SCAN", "starting_structure": "a calculated one from the Alexandria database"}, "values": {"filled_shells": {"Zr 4d": {"electrons_per_atom": 2.9, "centre_eV": -4.02, "lower_mark_eV": -6.5, "upper_mark_eV": -1.3}, "V 3d": {"electrons_per_atom": 3.7, "centre_eV": -2.14, "lower_mark_eV": -5.4, "upper_mark_eV": -0.3}, "Pt 5d": {"electrons_per_atom": 9.0, "centre_eV": -3.79, "lower_mark_eV": -6.0, "upper_mark_eV": -1.4}}, "states_at_the_fermi_level_per_eV_per_atom": 0.3, "mean_states_per_eV_per_atom_in_ranges_from_the_fermi_level": {"−1.5 to 0 eV": 0.65, "−0.3 to 0 eV": 0.43, "0 to 0.3 eV": 0.2, "0 to 1.5 eV": 0.62}, "shares_at_the_fermi_level_percent": {"Pt 5d": 69, "V 3d": 17, "Zr 4d": 6, "the rest": 9}, "states_at_the_fermi_level_per_eV_per_atom_of_its_element": {"Zr 4d": 0.095, "V 3d": 0.82, "Pt 5d": 0.28}}, "ground_state": {"method": "r²SCAN", "program": "our DFT code", "energy_above_hull_meV_per_atom": 15, "magnetic_order": "antiferromagnetic", "kind_of_order_is_decided_in_this_method": false}, "notes_on_the_results": {"notes": ["Within 1.5 eV of the Fermi level the density of states, per eV and atom and averaged over about 0.1 eV, is highest (1.60) at +1.35 eV. Within 1.5 eV of the Fermi level it is lowest (0.14) at +0.25 eV.", "The remaining notes are on the crystal's structure and ground state.", "The magnetic order is undecided, since the lowest states are too close to rank with confidence."]}, "run_times": {"this_property": ["Our DFT code, r²SCAN single point with density of states (32 atoms, 243 k-points, 867-point k-mesh for the density of states, spin-polarised): 6.4 min on 16 vCPUs (Intel Xeon)."]}}